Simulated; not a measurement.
{"formula": "Ti4V2Al3N3", "space_group": "C2/c", "property": "orbital make-up of the electronic states", "method": {"name": "r²SCAN, with Löwdin's projections of the states", "program": "our DFT code", "known_error": "In our tests on 61 crystals, our DFT code and VASP agreed within 0.05 eV on a centre and 1 point on a share nine times in ten, but another choice of orbitals often changes a share by 10 to 60% of itself, and typically moves a centre by 0.1 eV, or by 0.3 for an early metal's d and 0.7 for a metal's p."}, "notes": ["Our DFT code projects the states on free atoms' orbitals, made orthogonal by Löwdin's method, and our own script averages over energy, so counts and shares are approximate.", "A shell's centre is the mean energy of the middle 80% of its filled states, over all its element's atoms, and its marks are the means around their 10% and 90% points. Its count includes its share of the bonds, so a formally empty shell has one too.", "What a shell has below the lowest energy that is counted, as in the 2s bands of N, O and F, is left out, so its count can be short.", "Energies are from the Fermi level, and states are counted down to −12 eV. A shell may have gaps between its marks, so its centre is a mean and needn't be a level. Weight in a distant band can pull a mark far out, and the centre too.", "Densities of states are of both spins, and are converged to about 5%, except beside narrow peaks and in dips. Those at the Fermi level are averaged over about 0.1 eV, so beside a steep edge they take in its tail.", "The rest of the states lies in shells that aren't named, such as most elements' outer s, or in no orbital, as between the atoms. Most metals' empty p shells aren't projected on, so their neighbours' counts and shares take in part of that weight."], "caution": "The crystal's structure or ground state is in some doubt; see the notes after the results.", "structure": {"cell": {"a": 8.778, "b": 5.077, "c": 13.764, "beta": 102.29}, "sites": [["Ti", "8f", 0.1127, 0.0835, 0.0877], ["Ti", "8f", 0.2212, 0.0826, 0.4123], ["V", "8f", 0.0552, 0.4175, 0.9165], ["Al", "4e", 0, 0.899, 0.25], ["Al", "8f", 0.1583, 0.4245, 0.2499], ["N", "4c", 0.25, 0.25, 0], ["N", "8f", 0.0831, 0.2507, 0.4999]], "relaxed_in": "r²SCAN", "starting_structure": "a calculated one from the Open Quantum Materials Database"}, "values": {"filled_shells": {"Ti 3d": {"electrons_per_atom": 2.8, "centre_eV": -2.65, "lower_mark_eV": -6.3, "upper_mark_eV": -0.5}, "V 3d": {"electrons_per_atom": 3.8, "centre_eV": -2.32, "lower_mark_eV": -6.1, "upper_mark_eV": -0.4}, "Al 3p": {"electrons_per_atom": 2.3, "centre_eV": -3.25, "lower_mark_eV": -7.1, "upper_mark_eV": -1.3}, "N 2p": {"electrons_per_atom": 4.1, "centre_eV": -5.84, "lower_mark_eV": -7.1, "upper_mark_eV": -4.6}}, "states_at_the_fermi_level_per_eV_per_atom": 0.39, "mean_states_per_eV_per_atom_in_ranges_from_the_fermi_level": {"−1.5 to 0 eV": 0.45, "−0.3 to 0 eV": 0.4, "0 to 0.3 eV": 0.47, "0 to 1.5 eV": 0.69}, "shares_at_the_fermi_level_percent": {"Ti 3d": 48, "V 3d": 39, "Al 3p": 6, "N 2p": 3, "the rest": 4}, "states_at_the_fermi_level_per_eV_per_atom_of_its_element": {"Ti 3d": 0.56, "V 3d": 0.9, "Al 3p": 0.09, "N 2p": 0.053}}, "ground_state": {"method": "r²SCAN", "program": "our DFT code", "energy_above_hull_meV_per_atom": 45, "magnetic_order": "antiferromagnetic"}, "notes_on_the_results": {"notes": ["Within 1.5 eV of the Fermi level the density of states, per eV and atom and averaged over about 0.1 eV, is highest (1.04) at +1.00 eV. Within 1.5 eV of the Fermi level it is lowest (0.36) at −1.05 eV.", "The remaining notes are on the crystal's structure and ground state.", "Only some starts reach its moments, and DFT often gives such a metal moments that the real one lacks, so this one's may not be real."]}, "run_times": {"this_property": ["Our DFT code, r²SCAN single point with density of states (48 atoms, 84 k-points, 520-point k-mesh for the density of states, spin-polarised): 9.5 min on 16 vCPUs (AMD EPYC)."]}}